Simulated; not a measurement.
{"formula": "Yb2O2Se", "space_group": "P-3m1", "property": "orbital make-up of the electronic states", "method": {"name": "r²SCAN, with Löwdin's projections of the states", "program": "our DFT code", "known_error": "In our tests on 61 crystals, our DFT code and VASP agreed within 0.05 eV on a centre and 1 point on a share nine times in ten, but another choice of orbitals often changes a share by 10 to 60% of itself, and typically moves a centre by 0.1 eV, or by 0.3 for an early metal's d and 0.7 for a metal's p."}, "notes": ["Our DFT code projects the states on free atoms' orbitals, made orthogonal by Löwdin's method, and our own script averages over energy, so counts and shares are approximate.", "A shell's centre is the mean energy of the middle 80% of its filled states, over all its element's atoms, and its marks are the means around their 10% and 90% points. Its count includes its share of the bonds, so a formally empty shell has one too.", "What a shell has below the lowest energy that is counted, as in the 2s bands of N, O and F, is left out, so its count can be short.", "Energies are from the Fermi level, and states are counted down to −12 eV. A shell may have gaps between its marks, so its centre is a mean and needn't be a level. Weight in a distant band can pull a mark far out, and the centre too.", "Densities of states are of both spins, and are converged to about 5%, except beside narrow peaks and in dips. Those at the Fermi level are averaged over about 0.1 eV, so beside a steep edge they take in its tail.", "The rest of the states lies in shells that aren't named, such as most elements' outer s, or in no orbital, as between the atoms. Most metals' empty p shells aren't projected on, so their neighbours' counts and shares take in part of that weight.", "The d shell of Yb is wide enough to take in part of the neighbours' states, so its weight in the filled states and at the Fermi level can be too high.", "These states are calculated without spin–orbit coupling, which would split Se 4p and Yb 4f.", "The remaining notes are on the crystal's structure and ground state.", "r²SCAN binds trivalent Yb too weakly, by about 0.6 eV for each Yb atom beyond its usual error, and divalent YbCl₂ by 0.4, in our tests against measurement. It also puts Yb's filled 4f levels too high, which narrows the gap of a compound of divalent Yb or closes it.", "r²SCAN can give a metal moments that are too large, or that the real one lacks, and can choose the wrong order."], "caution": "The crystal's structure or ground state is in some doubt; see the notes after the results.", "values": {"filled_shells": {"Yb 5d": {"electrons_per_atom": 1.3, "centre_eV": -3.41, "lower_mark_eV": -5.4, "upper_mark_eV": -1.4}, "Yb 4f": {"electrons_per_atom": 13.2, "centre_eV": -1.84, "lower_mark_eV": -2.8, "upper_mark_eV": -1.0}, "O 2p": {"electrons_per_atom": 4.9, "centre_eV": -3.34, "lower_mark_eV": -4.5, "upper_mark_eV": -1.5}, "Se 4p": {"electrons_per_atom": 4.5, "centre_eV": -1.89, "lower_mark_eV": -3.8, "upper_mark_eV": -0.5}}, "states_at_the_fermi_level_per_eV_per_atom": 0.94, "mean_states_per_eV_per_atom_in_ranges_from_the_fermi_level": {"−1.5 to 0 eV": 1.29, "−0.3 to 0 eV": 0.35, "0 to 0.3 eV": 1.29, "0 to 1.5 eV": 0.26}, "shares_at_the_fermi_level_percent": {"Yb 4f": 81, "Se 4p": 11, "O 2p": 4, "Yb 5d": 2, "the rest": 1}, "states_at_the_fermi_level_per_eV_per_atom_of_its_element": {"Yb 5d": 0.058, "Yb 4f": 1.9, "O 2p": 0.097, "Se 4p": 0.53}}, "structure": {"cell": {"a": 3.748, "c": 6.832}, "sites": [["Yb", "2d", "1/3", "2/3", 0.2958], ["O", "2d", "1/3", "2/3", 0.6255], ["Se", "1a", 0, 0, 0]], "relaxed_in": "r²SCAN", "starting_structure": "a measured one from the Crystallography Open Database"}, "ground_state": {"method": "r²SCAN", "program": "our DFT code", "energy_above_hull_meV_per_atom": 0, "magnetic_order": "ferromagnetic", "kind_of_order_is_decided_in_this_method": false}, "notes_on_the_results": {"notes": ["Within 1.5 eV of the Fermi level the density of states, per eV and atom and averaged over about 0.1 eV, is highest (4.55) at −1.05 eV. It stays above half of that from −1.18 to −0.88 eV. Within 1.5 eV of the Fermi level it is lowest (0.000) at the upper end of that range.", "The remaining notes are on the crystal's structure and ground state.", "The magnetic order is undecided, since the lowest states are too close to rank with confidence.", "With an open 4f shell on Yb, the crystal may really have a gap: in our tests r²SCAN left none in NaYbS₂, to which HSE06 gave 2.2 eV."]}, "run_times": {"this_property": ["Our DFT code, r²SCAN single point with density of states (5 atoms, 605 k-points, 4,000-point k-mesh for the density of states, spin-polarised): 19 s on 16 vCPUs (AMD EPYC)."]}}